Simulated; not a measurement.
{"formula": "Sn2Si2O7", "space_group": "P-1", "property": "Bader charges", "method": {"name": "r²SCAN, with Bader's analysis of the density", "program": "our DFT code", "known_error": "In our tests on over 100 crystals, our DFT code's and VASP's mean charges of an element differed by 0.01 e in the median, and by about 0.3 e at most, in perchlorates, where our DFT code's match a calculation with all the electrons."}, "notes": ["Sites are numbered by element in the order of the structure's list, and are given only where an element's atoms differ by 0.05 e or more.", "A Bader charge is not an oxidation state: in a salt it's usually smaller, and in an alloy it also counts how the atoms share the space.", "Our own script averages the atoms' charges, and gives any maximum of the density on a bond between two like atoms of a non-metal or metalloid to those atoms.", "The values leave out spin–orbit coupling.", "The remaining notes are on the crystal's structure and ground state.", "The gap in r²SCAN is typically 20 to 30% too narrow, by our tests."], "structure": {"cell": {"a": 6.619, "b": 6.682, "c": 12.804, "alpha": 80.32, "beta": 84.9, "gamma": 82.83}, "sites": [["Sn", "2i", 0.0655, 0.2563, 0.3812], ["Sn", "2i", 0.1563, 0.7422, 0.8592], ["Sn", "2i", 0.3476, 0.5802, 0.15], ["Sn", "2i", 0.4232, 0.8098, 0.36], ["Si", "2i", 0.0593, 0.2151, 0.7022], ["Si", "2i", 0.149, 0.2241, 0.9258], ["Si", "2i", 0.3551, 0.1056, 0.1278], ["Si", "2i", 0.4324, 0.7115, 0.6291], ["O", "2i", 0.0587, 0.5717, 0.2701], ["O", "2i", 0.0718, 0.7474, 0.0114], ["O", "2i", 0.1022, 0.8982, 0.3507], ["O", "2i", 0.1179, 0.0888, 0.8287], ["O", "2i", 0.1473, 0.2275, 0.1794], ["O", "2i", 0.2176, 0.7624, 0.7006], ["O", "2i", 0.2368, 0.4365, 0.8789], ["O", "2i", 0.2718, 0.2228, 0.6328], ["O", "2i", 0.3062, 0.0871, 0.0069], ["O", "2i", 0.3618, 0.714, 0.5128], ["O", "2i", 0.4092, 0.8783, 0.1954], ["O", "2i", 0.4129, 0.1204, 0.3633], ["O", "2i", 0.4554, 0.7641, 0.8727], ["O", "2i", 0.4519, 0.5116, 0.3207]], "relaxed_in": "r²SCAN", "starting_structure": "a calculated one from the Materials Project"}, "values": {"mean_charges_e": {"Sn": 2.11, "Si": 3.32, "O": -1.55}, "charges_of_unlike_sites_e": {"Sn1": 1.52, "Sn2": 2.69, "Sn3": 1.53, "Sn4": 2.69, "O1": -1.55, "O2": -1.53, "O3": -1.53, "O4": -1.64, "O5": -1.52, "O6": -1.5, "O7": -1.54, "O8": -1.54, "O9": -1.69, "O10": -1.53, "O11": -1.52, "O12": -1.54, "O13": -1.55, "O14": -1.52}, "mean_basin_volumes_Å3": {"Sn": 15.6, "Si": 2.8, "O": 14.5}}, "ground_state": {"method": "r²SCAN", "program": "our DFT code", "energy_above_hull_meV_per_atom": 88, "magnetic_order": "none"}, "run_times": {"this_property": ["Our DFT code, r²SCAN single point with Bader charges (44 atoms, 90 k-points): 53 s on 16 vCPUs (AMD EPYC)."]}}